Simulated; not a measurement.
{"formula": "Ag4ZnAl7", "space_group": "P-3m1", "property": "electric field gradients and quadrupole couplings", "method": {"name": "r²SCAN", "program": "dft", "known_error": "In our tests on 74 crystals, 83 quadrupole couplings of various elements lay typically 10% from the measured ones, and within 25% four times in five, though small ones can be far off."}, "notes": ["The gradients are for atoms at rest. Vzz is the tensor's principal value of largest size. A coupling is the size of eQVzz/h, for the isotope's tabulated quadrupole moment Q (Stone, IAEA, INDC(NDS)-0833, 2021). A site's number counts its element's sites in the structure's order."], "caution": "Some of these results are doubtful; see the notes after them.", "values": {"sites": {"Ag1": {"Vzz_1e21_V_per_m2": -2.67, "asymmetry": 0.0}, "Ag2": {"Vzz_1e21_V_per_m2": -3.18, "asymmetry": 0.0}, "Zn": {"Vzz_1e21_V_per_m2": -4.87, "asymmetry": 0.0, "isotope": "67Zn", "quadrupole_coupling_size_MHz": 14.4, "highest_NQR_line_MHz": 4.31}, "Al1": {"Vzz_1e21_V_per_m2": -1.24, "asymmetry": 0.0, "Vzz_axis": "along c", "isotope": "27Al", "quadrupole_coupling_size_MHz": 4.39, "highest_NQR_line_MHz": 1.32}, "Al2": {"Vzz_1e21_V_per_m2": -1.22, "asymmetry": 0.0, "Vzz_axis": "along c", "isotope": "27Al", "quadrupole_coupling_size_MHz": 4.33, "highest_NQR_line_MHz": 1.3}, "Al3": {"Vzz_1e21_V_per_m2": -1.15, "asymmetry": 0.0, "Vzz_axis": "along c", "isotope": "27Al", "quadrupole_coupling_size_MHz": 4.09, "highest_NQR_line_MHz": 1.23}, "Al4": {"Vzz_1e21_V_per_m2": -1.19, "asymmetry": 0.0, "Vzz_axis": "along c", "isotope": "27Al", "quadrupole_coupling_size_MHz": 4.22, "highest_NQR_line_MHz": 1.27}}}, "structure": {"cell": {"a": 2.941, "c": 26.033}, "sites": [["Ag", "2d", "1/3", "2/3", 0.1641], ["Ag", "2d", "1/3", "2/3", 0.4156], ["Zn", "1a", 0, 0, 0], ["Al", "1b", 0, 0, 0.5], ["Al", "2c", 0, 0, 0.2476], ["Al", "2d", "1/3", "2/3", 0.6682], ["Al", "2d", "1/3", "2/3", 0.9197]], "relaxed_in": "r²SCAN", "starting_structure": "a calculated one from the Alexandria database"}, "ground_state": {"method": "r²SCAN", "program": "dft", "energy_above_hull_meV_per_atom": 17, "magnetic_order": "none"}, "notes_on_the_results": {"notes": ["By Löwdin's projections, Al1's p orbital along the axis of Vzz holds 1.00 electrons, and the two across it 0.74 each on average; Al2's p orbital along the axis of Vzz holds 0.85 electrons, and the two across it 0.70 each on average; Al4's p orbital along the axis of Vzz holds 1.06 electrons, and the two across it 0.76 each on average. These counts move charge from anions to cations, so they compare only between sites with like neighbours, and to about 0.03 electron. In our tests such counts followed large changes of a gradient, but not always those of about 10%.", "At Ag1, Ag2 and Zn, a coarser mesh of k-points may change the gradient by up to a quarter, or by 0.04 × 10²¹ V/m² where it is small."]}, "run_times": {"this_property": ["r²SCAN single point with electric field gradients (12 atoms, 1,152 k-points): 13 s on 16 vCPUs (AMD EPYC).", "r²SCAN single point with electric field gradients (12 atoms, 576 k-points): 19 s on 4 vCPUs (AMD EPYC).", "r²SCAN single point (12 atoms, 576 k-points): 22 s on 4 vCPUs (AMD EPYC).", "Together these used 6.2 vCPU-minutes."]}}